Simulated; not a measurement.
{"formula": "BiPdSe", "space_group": "P3m1", "property": "relaxed structure and formation energy", "method": {"name": "r²SCAN", "program": "dft", "known_error": "On compounds other than oxides and halides in our tests, it missed measured formation enthalpies by 0.06 eV per atom and volumes by 1.6% on average. Its competing phases and elements may have used any of our builds. Put on one zero, their energies agreed within 0.13 meV per atom in nine of ten, but about one magnetic run in fifty ended in another state."}, "notes": ["A learned potential took the relaxation's first steps, and DFT finished it. No distortion of lower symmetry was looked for, except any that an order of spins or orbitals brings, so the crystal may be unstable against one.", "The values with spin–orbit coupling rest on a further run, with no atom moved. All the others leave it out. In our tests on four compounds of Pb, formation energies lay 0.12 eV per atom below measured enthalpies on average without the coupling, and 0.03 below with it.", "The hull is built from a list of measured and predicted phases of these elements, in the same method. Most of those were relaxed by a learned potential and then loosely by DFT, which in a few left the potential's cell as it was.", "In our tests the cohesive energies of 22 transition metals missed by 0.4 eV per atom on average, and a compound carries its elements' errors in proportion.", "Without spin–orbit coupling, which lowers free atoms of Tl, Pb, Bi and Po, the cohesive energy is too high.", "The states at the Fermi level are averaged over about 0.1 eV."], "values": {"formation_energy_eV_per_atom": -0.308, "energy_above_hull_meV_per_atom": 97, "cohesive_energy_eV_per_atom": 3.28, "band_gap_eV": 0.0, "states_at_fermi_level_per_eV_per_atom": 0.41, "unenhanced_sommerfeld_coefficient_mJ_per_K2_per_mol_of_atoms": 0.97, "density_g_per_cm3": 9.45, "volume_Å3_per_atom": 23.09, "magnetic_order": "none", "formation_energy_with_spin_orbit_eV_per_atom": -0.282, "band_gap_with_spin_orbit_eV": 0.0, "states_at_fermi_level_with_spin_orbit_per_eV_per_atom": 0.47, "dimensions_of_bonding": 3, "is_polar": true, "nearest_neighbours_Å": {"Pd–Se": 2.6, "Bi–Pd": 2.74}, "neighbours": {"Bi": "3 Pd at 2.74 Å and 3 Se at 3.28 Å [3 more Se at 3.49 Å]", "Pd": "3 Se at 2.60 Å and 3 Bi at 2.74 Å", "Se": "3 Pd at 2.60 Å and 3 Bi at 3.28 Å [SePd₃ trigonal pyramid]"}, "lowest_mixture_of_other_formulas": [{"formula": "Pd3Bi2Se2", "space_group": "C2/m", "share_of_atoms": 0.667, "formation_energy_eV_per_atom": -0.374, "structure_is_from": "the Materials Project"}, {"formula": "Bi2Se3", "space_group": "R-3m", "share_of_atoms": 0.238, "formation_energy_eV_per_atom": -0.431, "structure_is_from": "the Materials Project"}, {"formula": "PdBi", "space_group": "P6_3/mmc", "share_of_atoms": 0.095, "formation_energy_eV_per_atom": -0.298, "structure_is_from": "the Materials Project"}], "energy_above_that_mixture_meV_per_atom": 72}, "measured": ["Measured on BiPdSe (C2): band gap 0 eV (a metal, no gap).", "Measured on PdBiSe (P213): band gap 0 eV (a metal, no gap).", "Measured on PdBiSe (padmaite, P213): density 9.86 g/cm³ (calculated from X-ray cell)."], "structure": {"cell": {"a": 4.031, "c": 4.923}, "sites": [["Bi", "1a", 0, 0, 0], ["Pd", "1b", "1/3", "2/3", 0.295], ["Se", "1c", "2/3", "1/3", 0.5296]], "relaxed_in": "r²SCAN", "before_relaxation": {"source": "a calculated one from the Alexandria database", "space_group": "P3m1", "cell": {"a": 4.058, "c": 4.957}, "sites": [["Bi", "1a", 0, 0, 0], ["Pd", "1b", "1/3", "2/3", 0.3008], ["Se", "1c", "2/3", "1/3", 0.5283]]}}, "notes_on_the_results": {"notes": ["Through its 3 Se, Bi shares edges with 3 Pd, and corners with 6 Bi (Bi–Se–Bi 76°) and 3 Pd. Through its 3 Se, Pd shares edges with 3 Bi, and corners with 3 Bi and 6 Pd (Pd–Se–Pd 102°).", "The strongest bonds, judged by their lengths, form layers, but the longer bonds between those, of which the shortest is Bi–Se at 3.28 Å, add up to enough for the network to count as three-dimensional. They wouldn't if all were about 0.1 Å longer, so calling it three-dimensional says little about how firmly the layers hold.", "The formation energy is relative to rhombohedral Bi, fcc Pd (ferromagnetic in r²SCAN, unlike the real metal; the moments lower that metal by about 10 meV per Pd atom) and trigonal Se.", "The crystal lies 97 meV per atom above another structure of this formula, one from the Materials Project in space group P2_13. That structure has a formation energy of −0.405 eV per atom and 22.9 Å³ per atom, and is listed with 12 atoms in its primitive cell. On its own mesh of k-points, that structure's gap is zero in r²SCAN. The Materials Project or the COD lists a sample in that space group.", "No lower state came from starting with parallel spins."]}, "run_times": {"relaxation_and_ground_state": ["The learned potential PET-MAD, first guess at the structure, which DFT may not use (3 atoms): 20 s on 4 vCPUs (Intel Xeon).", "r²SCAN single point, 4 runs (3 atoms): from 6 s (144 k-points, spin-polarised) to 9 s (525 k-points, spin-polarised, light settings) on 4 vCPUs (Intel Xeon), summing to 28 s.", "r²SCAN relaxation (3 atoms, 648 k-points, 7 steps): 15 s on 4 vCPUs (Intel Xeon).", "r²SCAN relaxation (3 atoms, 3,888 k-points, 5 steps): 16 s on 16 vCPUs (Intel Xeon).", "r²SCAN single point with band energies (3 atoms, 800 k-points, bands at 359 k-points): 17 s on 4 vCPUs (Intel Xeon).", "r²SCAN single point with density of states (3 atoms, 2,304 k-points): 41 s on 4 vCPUs (Intel Xeon).", "r²SCAN+SOC single point with density of states (3 atoms, 2,304 k-points): 26 s on 16 vCPUs (Intel Xeon).", "Together these used 19 vCPU-minutes."]}}